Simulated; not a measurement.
{"material": "amorphous Al₂O₃", "defect": "P in place of Al", "method": "These results are calculated by density functional theory, in the hybrid HSE06 unless a key names another functional. The film is modelled by 6 periodic cells, with no surface, which were chosen from 8 for a low energy and a wide gap. First the learned potential PET-MAD-S 1.6 quenched them from the melt at about 60 K/ps, with springs to keep hot anions from pairing. r²SCAN then aged each by keeping whichever of over 100 local disturbances lowered it, and r²SCAN+rVV10 relaxed it to zero stress. Plain r²SCAN then relaxed its atoms once more. Each site is a random Al atom of a cell. The film only relaxes about the defect, and isn't melted or annealed with it, so an impurity that was there during growth may be bonded otherwise. Our plane-wave PAW DFT code relaxed each charge at fixed volume and spin, first in r²SCAN (500 eV) from distorted starts and from the neighbouring charges' structures, and then in HSE06 (450 eV) from the best of those, at the k-point (¼, ¼, ¼), with Γ too for the band edges. Spin–orbit coupling and zero-point motion are left out. Charged cells have Kumagai and Oba's correction, and vertical levels that of Gake et al., both in our own code, with the film's dielectric constants from perturbation theory in r²SCAN, at Γ in one to three of its cells.", "known_error": "In our tests, mostly on vacancies, H and main-group guests in oxides and nitrides, a site's thermodynamic level in HSE06 moved by 0.05 eV in VASP at the same structures (root mean square), by 0.2 in a cell four times as large, and by 0.2 with 60% more starts, which moved a mean of six sites by 0.1. Most hardly moved, and a few by 1 eV or more. Those starts moved HSE06's vertical levels by 0.4 eV, and formation energies in both HSE06 and r²SCAN by 0.2, apart from two sites in Si₃N₄. Where we compared them, HSE06's gaps of such cells lay from about 1.5 eV under measured ones (SiO₂ and AlN) to about 1 over (Nb₂O₅), so whether a level near an edge is in a real film's gap isn't settled.", "check_against_measurements": "In HSE06, eleven vertical levels in amorphous oxides were 0.9 eV from measured absorption, photoemission and detrapping energies (root mean square), which misses our bar of 0.6, though an absorption also has the attraction that these leave out. The error in a change was 1.2 eV, against 2.1 for predicting none. HSE06's thermodynamic levels in two silicate glasses failed against redox potentials in melts: under 80% of pairs were in order, and changes were worse than predicting none. A melt compensates each charge and these cells don't, and the errors follow the defect's charge, by about 1 eV for each unit.", "definitions": "A level is the Fermi level at which two relaxed charges are equal in energy, whatever barrier lies between them. A vertical level keeps the atoms of its first charge, and has no attraction between electron and hole. Each method's edges are its own highest filled and lowest empty levels of the same cell with nothing added. They can be tail states, and they and the film's own traps can lie on the miscoordinated atoms that a fast quench leaves. U is the level at which a charge gains an electron less that at which it loses one. It is given only at sites where every carrier is on or beside the defect, and the spin on the P changes in both steps with no bond between anions made or broken, so its mean needn't be the difference of the mean levels. A carrier counts as spread if under about half of it lies in a sphere of 15 atoms' volume. So small a cell can't hold a shallow, hydrogen-like state. A state with no unpaired electron is spin-restricted. Each method has its own state of each charge, which is the lowest that it found, except that one with a spread carrier has to be 0.7 eV lower to count, and one with a carrier trapped elsewhere 0.5 eV. Charges that weren't tried can be lower, as the film itself can trap further carriers. A bond is any contact within 0.45 Å of the covalent radii's sum that no third atom bridges at over 80°. Formation energies have the Fermi level at the method's own valence edge, and exchange atoms with black P and fcc Al. They leave out what the glass itself gained, where undoing the defect shows a gain. If the P held all the change, its formal valence would be the charge plus 3. An atom's spin or share is that in its Voronoi cell.", "charges_tried": ["+2", "+1", "0", "−1"], "site": "3 of 6", "place_angstrom": [1.89, 7.46, 0.78], "bonds_of_the_Al_that_was_there_in_r2scan": "O at 1.78, O at 1.82, O at 1.83, O at 1.85, O at 1.98 Å", "the_host_cells_atoms_by_number_of_bonds_in_r2scan": {"Al": {"4": 24, "5": 19, "6": 1}, "O": {"2": 4, "3": 59, "4": 3}}, "structure_before_relaxing_made_from_the_r2scan_host": {"lattice_angstrom": [[10.36, -0.039, 0.271], [-0.034, 10.699, -0.003], [0.277, 0.0, 10.578]], "positions_angstrom": {"Al1": [6.64, 3.49, 2.89], "Al2": [4.87, 0.6, 7.61], "Al3": [2.27, 4.06, 1.76], "Al4": [3.29, 3.56, 9.6], "Al5": [0.26, 8.84, 6.88], "Al6": [3.86, 2.22, 3.16], "Al7": [3.17, 7.87, 3.93], "Al8": [5.97, -0.2, 2.23], "Al9": [10.06, 8.43, 10.14], "Al10": [8.07, 2.17, 9.55], "Al11": [4.71, -0.04, 4.65], "Al12": [8.14, 10.13, 8.16], "Al13": [0.46, 6.26, 5.13], "Al14": [3.46, 5.35, 4.43], "Al15": [5.37, 5.02, 0.51], "Al16": [1.55, 4.8, 7.58], "Al17": [7.13, 4.72, 5.48], "Al18": [10.1, 0.79, 10.67], "Al19": [8.29, 7.27, 4.02], "Al20": [7.85, 9.95, 4.78], "Al21": [5.95, 6.98, 3.01], "Al22": [2.87, 0.37, 9.79], "Al23": [0.23, 5.87, 2.11], "Al24": [1.54, 1.74, 7.71], "Al25": [4.91, 2.13, 0.48], "Al26": [2.73, 7.64, 8.69], "Al27": [7.89, 6.03, 0.9], "Al28": [6.01, 8.45, 6.64], "Al29": [8.56, 1.35, 2.71], "Al30": [9.77, 3.57, 4.16], "Al31": [2.48, 9.98, 6.29], "Al32": [5.62, 10.11, 9.77], "Al33": [0.95, 1.42, 2.79], "Al34": [4.57, 7.96, 0.97], "Al35": [2.71, 10.08, 2.18], "Al36": [9.54, 3.67, 7.27], "Al37": [4.51, 5.61, 7.4], "Al38": [10.14, 9.27, 2.44], "Al39": [4.81, 3.06, 5.75], "Al40": [7.15, 7.49, 9.43], "Al41": [9.93, 0.85, 5.75], "Al42": [10.46, 4.06, 10.46], "Al43": [6.22, 3.58, 8.28], "O44": [9.73, 6.1, 3.99], "O45": [8.01, 3.18, 8.09], "O46": [0.76, 10.31, 5.93], "O47": [9.71, 9.16, 8.56], "O48": [5.12, 10.07, 6.33], "O49": [7.03, 6.0, 4.34], "O50": [5.39, 2.39, 2.24], "O51": [5.5, 8.72, 2.36], "O52": [8.98, 8.91, 3.73], "O53": [2.1, 6.56, 4.51], "O54": [1.24, 0.91, 9.28], "O55": [1.8, 3.81, 10.6], "O56": [6.08, 3.57, 4.6], "O57": [1.96, 5.85, 1.54], "O58": [8.75, 4.0, 5.64], "O59": [3.99, 3.88, 0.65], "O60": [2.33, 10.07, 0.54], "O61": [8.89, 0.64, 4.27], "O62": [9.52, 5.29, 1.0], "O63": [4.83, 7.33, 7.3], "O64": [8.72, 0.54, 9.47], "O65": [9.81, 9.76, 0.74], "O66": [3.24, 9.4, 4.8], "O67": [7.5, 0.5, 1.72], "O68": [6.82, 5.84, 10.0], "O69": [4.52, 6.76, 4.11], "O70": [0.61, 4.18, 2.72], "O71": [6.48, 0.24, 8.48], "O72": [6.27, 4.9, 6.99], "O73": [6.35, -0.06, 4.04], "O74": [3.4, 4.04, 3.31], "O75": [10.36, 2.04, 7.15], "O76": [5.26, 6.37, 12.15], "O77": [8.5, 10.51, 6.46], "O78": [2.94, 0.8, 7.09], "O79": [3.82, 1.87, 9.85], "O80": [7.62, 7.09, 2.31], "O81": [2.41, 2.12, 2.14], "O82": [4.13, 1.72, 4.85], "O83": [1.13, 10.33, 2.92], "O84": [2.72, 6.01, 7.96], "O85": [10.08, 7.45, 6.29], "O86": [6.79, 4.61, 1.56], "O87": [3.88, 4.59, 5.97], "O88": [6.04, 8.53, 10.32], "O89": [5.19, 0.34, 0.63], "O90": [4.09, 0.24, 2.92], "O91": [7.08, 8.35, 5.21], "O92": [0.41, 2.14, 4.32], "O93": [2.04, 8.68, 7.39], "O94": [2.98, 8.29, 2.2], "O95": [10.09, 1.34, 1.84], "O96": [8.33, 3.04, 3.17], "O97": [6.45, 2.78, 9.97], "O98": [4.09, 10.17, 8.88], "O99": [7.21, 8.49, 7.98], "O100": [10.36, 4.52, 8.72], "O101": [8.67, 7.4, 10.3], "O102": [3.35, 7.56, -0.3], "O103": [0.7, 4.76, 6.04], "O104": [5.34, 2.32, 7.24], "O105": [2.33, 3.29, 8.04], "O106": [1.25, 7.65, 9.76], "O107": [4.68, 4.48, 8.83], "O108": [9.48, 2.62, 10.47], "O109": [10.73, 7.66, 2.03], "P110": [1.89, 7.46, 0.78]}}, "gap_in_hse06_ev": 5.53, "gap_in_r2scan_ev": 4.41, "levels": [{"charges": "+2/+1", "above_valence_edge_in_hse06_ev": 3.22, "below_conduction_edge_in_hse06_ev": 2.3, "above_valence_edge_in_r2scan_ev": 2.17}, {"charges": "+1/0", "above_valence_edge_in_hse06_ev": 2.93, "below_conduction_edge_in_hse06_ev": 2.59, "above_valence_edge_in_r2scan_ev": 2.18}, {"charges": "0/−1", "above_valence_edge_in_hse06_ev": 4.96, "below_conduction_edge_in_hse06_ev": 0.56, "above_valence_edge_in_r2scan_ev": 3.9}, {"charges": "+2/0", "above_valence_edge_in_hse06_ev": 3.08, "below_conduction_edge_in_hse06_ev": 2.45, "above_valence_edge_in_r2scan_ev": 2.18}], "vertical_levels": [{"from_charge": "+1", "to_charge": "+2", "above_valence_edge_in_hse06_ev": -0.01, "below_conduction_edge_in_hse06_ev": 5.54, "notes_on_hse06": ["Here it lies within the valence band."]}, {"from_charge": "+1", "to_charge": "0", "above_valence_edge_in_hse06_ev": 4.68, "below_conduction_edge_in_hse06_ev": 0.85}, {"from_charge": "0", "to_charge": "+1", "above_valence_edge_in_hse06_ev": 1.25, "below_conduction_edge_in_hse06_ev": 4.27}, {"from_charge": "−1", "to_charge": "0", "above_valence_edge_in_hse06_ev": 2.46, "below_conduction_edge_in_hse06_ev": 3.07}], "u_by_charge_in_hse06_ev": {"+1": -0.29, "0": 2.03}, "states_in_hse06": [{"charge": "+2", "unpaired_electrons": 0, "lowest_of_the_charges_tried_at_fermi_levels": "below 3.08 eV", "formation_energy_in_r2scan_ev": 0.55, "correction_included_in_hse06_ev": 0.9, "bonds_of_the_added_P": "O at 1.53, O at 1.54, O at 1.56, O at 1.59 Å", "unpaired_electrons_tried_in_either_method": [0], "starts": {"HSE06": 1, "r²SCAN": 8}, "largest_force_ev_per_angstrom": 0.013, "relaxed_positions_of_atoms_that_moved_over_0.15_angstrom": {"Al3": [2.27, 3.83, 1.73], "Al9": [9.85, 8.42, 10.08], "Al25": [4.96, 1.99, 0.43], "Al26": [3.24, 7.92, 8.34], "Al32": [5.46, 9.95, 9.77], "Al34": [4.4, 7.91, 1.15], "Al40": [6.98, 7.41, 9.46], "O57": [1.78, 5.89, 1.16], "O59": [3.96, 3.72, 0.62], "O60": [2.27, 10.22, 0.6], "O71": [6.33, 0.19, 8.57], "O79": [3.92, 1.7, 9.66], "O84": [2.78, 6.15, 8.0], "O85": [10.07, 7.56, 6.15], "O88": [5.69, 8.31, 10.28], "O94": [3.07, 8.35, 2.33], "O98": [3.89, 9.79, 8.87], "O101": [8.49, 7.4, 10.33], "O102": [2.93, 7.66, -0.14], "O106": [0.94, 7.38, 9.81], "O109": [10.97, 7.75, 1.89], "P110": [1.55, 7.25, 0.46]}}, {"charge": "+1", "unpaired_electrons": 1, "carriers": "on or beside the defect", "formation_energy_in_r2scan_ev": 2.73, "correction_included_in_hse06_ev": 0.26, "bonds_of_the_added_P": "O at 1.52, O at 1.55, O at 1.55 Å", "atoms_with_most_spin": [{"atom": "P110", "spin": 0.56}, {"atom": "O106", "spin": 0.11, "from_the_added_atom_angstrom": 1.6, "bonds": "P at 1.55, Al at 1.76 Å"}], "unpaired_electrons_tried_in_either_method": [1], "starts": {"HSE06": 1, "r²SCAN": 12}, "largest_force_ev_per_angstrom": 0.016, "relaxed_positions_of_atoms_that_moved_over_0.15_angstrom": {"Al2": [4.81, 0.88, 7.75], "Al3": [2.35, 3.77, 1.64], "Al4": [3.3, 3.38, 9.46], "Al5": [0.1, 8.86, 6.71], "Al7": [3.36, 7.92, 4.0], "Al9": [9.74, 8.34, 10.13], "Al11": [4.74, 0.1, 4.73], "Al12": [7.98, 10.09, 8.19], "Al13": [0.74, 6.19, 5.1], "Al14": [3.74, 5.34, 4.21], "Al15": [5.3, 4.94, 0.35], "Al17": [7.28, 4.93, 5.51], "Al19": [9.0, 7.22, 4.01], "Al20": [7.72, 10.09, 4.82], "Al21": [6.45, 7.53, 3.81], "Al22": [2.76, 0.21, 9.62], "Al25": [4.98, 2.01, 0.4], "Al26": [3.14, 7.85, 8.2], "Al27": [7.93, 6.0, 1.16], "Al28": [5.79, 8.71, 6.76], "Al30": [9.84, 3.7, 4.11], "Al32": [5.38, 9.92, 9.8], "Al34": [4.8, 7.87, 1.42], "Al37": [4.41, 5.59, 7.28], "Al39": [5.03, 3.23, 5.72], "Al40": [6.87, 7.31, 9.44], "Al43": [6.28, 3.86, 8.35], "O44": [9.97, 5.6, 4.07], "O45": [8.03, 3.33, 8.15], "O47": [9.53, 8.94, 8.48], "O48": [5.03, 10.35, 6.45], "O49": [7.59, 6.52, 4.97], "O51": [5.86, 8.77, 2.52], "O52": [8.77, 9.01, 3.79], "O53": [2.32, 6.51, 4.39], "O56": [6.16, 3.96, 4.44], "O57": [1.83, 6.07, 1.13], "O59": [3.98, 3.62, 0.5], "O63": [4.65, 7.44, 7.28], "O65": [9.72, 9.61, 0.75], "O68": [6.53, 5.6, 9.54], "O69": [4.78, 6.82, 4.1], "O70": [0.8, 4.09, 2.49], "O71": [6.3, 0.17, 8.62], "O72": [6.18, 4.96, 6.88], "O73": [6.36, 0.25, 4.05], "O74": [3.5, 4.04, 3.1], "O76": [4.98, 6.2, 11.9], "O79": [3.95, 1.62, 9.48], "O80": [7.72, 6.86, 2.65], "O82": [4.25, 1.89, 4.85], "O84": [2.67, 6.12, 7.75], "O85": [10.2, 7.58, 5.76], "O86": [6.78, 4.64, 1.38], "O87": [3.9, 4.63, 5.81], "O88": [5.78, 8.35, 10.41], "O91": [6.53, 8.72, 5.19], "O93": [1.87, 8.69, 7.28], "O94": [3.29, 8.4, 2.31], "O98": [3.87, 9.74, 8.82], "O99": [6.99, 8.48, 8.08], "O101": [8.34, 7.29, 10.44], "O102": [3.0, 7.44, -0.63], "O104": [5.47, 2.46, 7.22], "O106": [0.83, 7.37, 9.9], "O107": [4.51, 4.45, 8.7], "O109": [10.36, 7.51, 2.65], "P110": [1.77, 7.36, 0.27]}}, {"charge": "0", "unpaired_electrons": 0, "carriers": "on or beside the defect", "lowest_of_the_charges_tried_at_fermi_levels": "above 3.08 eV and below 4.96 eV", "formation_energy_in_r2scan_ev": 4.91, "bonds_of_the_added_P": "O at 1.59, O at 1.64, O at 1.65 Å", "unpaired_electrons_tried_in_either_method": [0, 2], "starts": {"HSE06": 1, "r²SCAN": 29}, "largest_force_ev_per_angstrom": 0.025, "relaxed_positions_of_atoms_that_moved_over_0.15_angstrom": {"Al1": [6.71, 3.56, 2.76], "Al2": [4.8, 0.83, 7.78], "Al3": [2.36, 3.89, 1.62], "Al4": [3.3, 3.44, 9.47], "Al5": [0.12, 8.84, 6.71], "Al7": [3.39, 7.92, 4.04], "Al8": [6.03, -0.06, 2.3], "Al9": [9.82, 8.27, 10.11], "Al11": [4.75, 0.13, 4.75], "Al13": [0.74, 6.17, 5.1], "Al14": [3.76, 5.36, 4.23], "Al17": [7.3, 4.92, 5.5], "Al19": [9.01, 7.2, 4.01], "Al20": [7.73, 10.08, 4.82], "Al21": [6.47, 7.54, 3.81], "Al23": [0.34, 5.78, 2.06], "Al26": [3.04, 7.69, 8.23], "Al27": [7.94, 6.01, 1.17], "Al28": [5.77, 8.7, 6.77], "Al30": [9.86, 3.69, 4.1], "Al32": [5.46, 9.99, 9.83], "Al34": [4.82, 7.92, 1.42], "Al37": [4.43, 5.57, 7.27], "Al39": [5.05, 3.23, 5.73], "Al40": [6.88, 7.34, 9.46], "Al43": [6.27, 3.8, 8.34], "O44": [9.97, 5.57, 4.09], "O47": [9.54, 8.91, 8.47], "O48": [5.04, 10.34, 6.46], "O49": [7.61, 6.52, 4.99], "O51": [5.9, 8.8, 2.52], "O52": [8.78, 9.01, 3.78], "O53": [2.34, 6.52, 4.42], "O56": [6.18, 3.96, 4.44], "O57": [1.85, 6.03, 1.12], "O59": [3.99, 3.71, 0.51], "O60": [2.4, 10.42, 0.63], "O63": [4.62, 7.43, 7.3], "O65": [9.75, 9.58, 0.74], "O66": [3.32, 9.43, 4.93], "O68": [6.51, 5.63, 9.55], "O69": [4.8, 6.83, 4.15], "O70": [0.79, 4.08, 2.49], "O71": [6.39, 0.21, 8.62], "O73": [6.37, 0.25, 4.07], "O74": [3.51, 4.09, 3.1], "O76": [5.07, 6.25, 11.96], "O79": [3.96, 1.73, 9.52], "O80": [7.71, 6.85, 2.66], "O82": [4.26, 1.91, 4.85], "O84": [2.66, 6.04, 7.71], "O85": [10.22, 7.56, 5.78], "O86": [6.8, 4.63, 1.38], "O87": [3.93, 4.62, 5.81], "O88": [5.82, 8.41, 10.43], "O91": [6.54, 8.71, 5.21], "O93": [1.89, 8.68, 7.3], "O94": [3.36, 8.42, 2.37], "O96": [8.41, 3.14, 3.07], "O98": [3.98, 9.97, 8.84], "O99": [6.98, 8.48, 8.08], "O101": [8.37, 7.29, 10.44], "O102": [3.01, 7.48, -0.62], "O104": [5.47, 2.42, 7.23], "O106": [0.87, 7.27, 9.78], "O107": [4.53, 4.44, 8.67], "O109": [10.33, 7.47, 2.71], "P110": [1.74, 7.49, 0.35]}}, {"charge": "−1", "unpaired_electrons": 1, "carriers": "on or beside the defect", "lowest_of_the_charges_tried_at_fermi_levels": "above 4.96 eV", "formation_energy_in_r2scan_ev": 8.81, "correction_included_in_hse06_ev": 0.13, "bonds_of_the_added_P": "O at 1.60, O at 1.63 Å", "atoms_with_most_spin": [{"atom": "P110", "spin": 0.64}, {"atom": "O106", "spin": 0.1, "from_the_added_atom_angstrom": 1.6, "bonds": "P at 1.60, Al at 1.76 Å"}], "other_minima": [{"uncorrected_energy_over_this_in_hse06_ev": 0.08, "unpaired_electrons": 1}], "unpaired_electrons_tried_in_either_method": [1], "starts": {"HSE06": 2, "r²SCAN": 26}, "largest_force_ev_per_angstrom": 0.031, "relaxed_positions_of_atoms_that_moved_over_0.15_angstrom": {"Al2": [4.84, 0.93, 7.75], "Al3": [2.32, 3.88, 1.62], "Al4": [3.3, 3.31, 9.48], "Al5": [0.12, 8.83, 6.74], "Al7": [3.58, 7.97, 4.45], "Al9": [9.68, 8.26, 10.12], "Al11": [4.71, 0.22, 4.72], "Al12": [7.93, 10.04, 8.17], "Al13": [0.8, 6.2, 5.11], "Al14": [3.78, 5.39, 4.24], "Al15": [5.27, 4.9, 0.35], "Al17": [7.32, 4.95, 5.53], "Al18": [9.99, 0.66, 10.71], "Al19": [9.07, 7.23, 4.0], "Al20": [7.71, 10.11, 4.81], "Al21": [6.54, 7.53, 3.78], "Al22": [2.76, 0.1, 9.7], "Al25": [5.0, 1.99, 0.42], "Al26": [3.31, 7.84, 7.97], "Al27": [7.87, 6.04, 1.06], "Al28": [5.69, 8.75, 6.65], "Al30": [9.86, 3.72, 4.09], "Al31": [2.34, 10.09, 6.29], "Al32": [5.35, 9.89, 9.83], "Al34": [4.73, 7.85, 1.55], "Al35": [2.77, 9.99, 2.34], "Al39": [5.07, 3.27, 5.74], "Al40": [6.49, 7.24, 9.31], "Al43": [6.34, 3.88, 8.41], "O44": [10.03, 5.61, 4.07], "O46": [0.62, 10.41, 5.97], "O47": [9.48, 8.9, 8.46], "O48": [5.09, 10.46, 6.42], "O49": [7.66, 6.52, 4.95], "O51": [5.93, 8.77, 2.52], "O52": [8.79, 9.03, 3.78], "O53": [2.42, 6.55, 4.52], "O54": [1.15, 0.77, 9.3], "O55": [1.83, 3.63, 10.51], "O56": [6.21, 3.97, 4.48], "O57": [1.82, 5.93, 1.06], "O59": [3.97, 3.56, 0.52], "O60": [2.48, 10.22, 0.68], "O61": [8.83, 0.77, 4.34], "O63": [4.17, 7.9, 6.26], "O65": [9.71, 9.58, 0.73], "O66": [3.2, 9.73, 4.82], "O68": [6.64, 5.43, 9.6], "O69": [4.91, 6.74, 3.99], "O70": [0.73, 4.09, 2.44], "O71": [6.25, 0.18, 8.66], "O73": [6.35, 0.27, 4.05], "O74": [3.49, 4.12, 3.1], "O76": [4.83, 6.23, 11.71], "O79": [3.94, 1.55, 9.48], "O80": [7.79, 6.86, 2.61], "O82": [4.25, 1.99, 4.84], "O84": [2.7, 6.11, 7.71], "O85": [10.22, 7.58, 5.76], "O86": [6.7, 4.71, 1.47], "O87": [3.98, 4.67, 5.86], "O88": [5.7, 8.36, 10.52], "O91": [6.58, 8.72, 5.15], "O93": [1.85, 8.7, 7.29], "O94": [3.37, 8.37, 2.63], "O96": [8.39, 3.15, 3.07], "O98": [3.82, 9.59, 8.86], "O99": [6.87, 8.53, 8.01], "O101": [8.19, 7.3, 10.34], "O102": [4.64, 7.02, -2.2], "O104": [5.52, 2.48, 7.22], "O106": [0.79, 7.34, 9.96], "O107": [4.54, 4.33, 8.74], "O109": [10.39, 7.52, 2.64], "P110": [1.96, 7.19, 0.03]}}]}